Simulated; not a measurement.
{"formula": "CaCrO4", "space_group": "I4_1/amd", "property": "Seebeck coefficient against doping and temperature", "of": {"carriers": "electrons"}, "method": {"name": "Boltzmann equation at a constant relaxation time, on r²SCAN's bands with spin–orbit coupling", "program": "The DFT code and BoltzTraP2 26.3.1"}, "notes": ["BoltzTraP2 interpolated the bands from 77 k-points that symmetry leaves distinct, and misses further points near the edges by about 1 meV.", "Each mass is that of one parabolic band with as many electrons and the same conductivity or Seebeck coefficient.", "The values without an axis are for grains of all orientations side by side.", "While one sign of carrier conducts, the coefficient depends on how the relaxation time changes with energy, and not on its length. The second set of values has scattering in proportion to the density of states, which in doped crystals missed measurements by more, nearly always falling short, and sometimes had the wrong sign.", "The highest power factor is sought among the dopings of 10¹⁷ to 10²¹ per cm³ that give the coefficient the carriers' own sign, and leave the Fermi level within 0.5 eV of the gap.", "Doping only moves the Fermi level in the static crystal's bands, which is crude at 10²¹ per cm³. Phonon drag and polarons are left out, and whether the crystal can be so doped or so heated isn't calculated.", "The remaining notes are on the crystal's structure and ground state.", "In a chromate or an alkali metal's vanadate, the gap in r²SCAN can be too wide, as four were by 15 to 23% in our tests."], "caution": "Some of these results are doubtful; see the notes after them.", "structure": {"origin_choice": 2, "cell": {"a": 7.23, "c": 6.254}, "sites": [["Ca", "4a", 0, 0.75, 0.125], ["Cr", "4b", 0, 0.25, 0.375], ["O", "16h", 0, 0.0702, 0.2154]], "relaxed_in": "r²SCAN", "starting_structure": "a measured one from the Crystallography Open Database"}, "values": {"net_doping_per_cm3": [1e+18, 1e+19, 1e+20, 1e+21], "seebeck_coefficient_microvolt_per_K": {"300 K": [-538, -341, -158, -45], "600 K": [-631, -433, -241, -88], "900 K": [-691, -493, -299, -129]}, "seebeck_coefficient_with_scattering_by_density_of_states_microvolt_per_K": {"300 K": [-483, -288, -114, -15], "600 K": [-573, -375, -185, -33], "900 K": [-627, -428, -234, -60]}, "seebeck_coefficient_by_axis_microvolt_per_K": {"a": {"300 K": [-538, -341, -159, -45], "600 K": [-632, -434, -242, -89], "900 K": [-692, -494, -300, -131]}, "c": {"300 K": [-537, -340, -158, -44], "600 K": [-630, -432, -240, -87], "900 K": [-689, -491, -296, -127]}}, "conductivity_over_relaxation_time_1e18_per_ohm_m_s": {"300 K": [0.019, 0.19, 1.8, 15], "600 K": [0.017, 0.17, 1.7, 13], "900 K": [0.014, 0.14, 1.4, 11]}, "conductivity_over_relaxation_time_by_axis_1e18_per_ohm_m_s": {"a": {"300 K": [0.018, 0.18, 1.8, 14], "600 K": [0.017, 0.17, 1.6, 13], "900 K": [0.014, 0.14, 1.3, 11]}, "c": {"300 K": [0.02, 0.2, 1.9, 15], "600 K": [0.018, 0.18, 1.7, 14], "900 K": [0.015, 0.15, 1.4, 11]}}, "fermi_level_above_the_conduction_band_bottom_eV": {"300 K": [-0.1, -0.04, 0.04, 0.22], "600 K": [-0.25, -0.13, 0.0, 0.2], "900 K": [-0.44, -0.26, -0.07, 0.16]}, "conductivity_mass_in_electron_masses": {"300 K": [1.5, 1.5, 1.5, 1.9], "600 K": [1.7, 1.7, 1.7, 2.1], "900 K": [2.0, 2.0, 2.0, 2.6]}, "seebeck_mass_in_electron_masses": {"300 K": [1.4, 1.4, 1.4, 1.5], "600 K": [1.5, 1.5, 1.5, 1.6], "900 K": [1.5, 1.5, 1.6, 1.7]}, "highest_power_factor_over_relaxation_time_1e10_W_per_m_K2_s": {"300 K": 4.7, "600 K": 12, "900 K": 19}, "doping_at_that_power_factor_per_cm3": {"300 K": 1e+20, "600 K": 4e+20, "900 K": 6e+20}, "seebeck_coefficient_at_that_power_factor_microvolt_per_K": {"300 K": -138, "600 K": -145, "900 K": -158}, "gap_of_these_bands_eV": 2.6}, "ground_state": {"method": "r²SCAN", "program": "dft", "energy_above_hull_meV_per_atom": 0, "magnetic_order": "none"}, "notes_on_the_results": {"notes": ["The bands have a gap of 2.60 eV, against a gap of 2.60 eV without spin–orbit coupling.", "Within 0.3 eV of their bottom, the conduction bands have minima at Γ (one valley)."], "on_the_method": {"known_error": "In our only tests with gaps over 1 eV in r²SCAN, on three oxides and TiCoSb, whose gaps reach 2.2 eV, it fell short of all 14 measured coefficients, typically by a third."}}, "run_times": {"this_property": ["r²SCAN+SOC single point with band energies, 2 runs (12 atoms, 4×4×4 k-mesh): 13 s (bands at 36 k-points) and 15 s (bands at 65 k-points) on 16 vCPUs (AMD EPYC).", "BoltzTraP2, band interpolation and Boltzmann transport (12 atoms, 12 bands, 77 irreducible k-points): 5 s on 4 vCPUs (AMD EPYC).", "BoltzTraP2, band interpolation and search for valleys (12 atoms, 12 bands, 77 irreducible k-points): 2 s on 4 vCPUs (AMD EPYC).", "Together these used 7.9 vCPU-minutes."]}}